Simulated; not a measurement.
{"formula": "Sr3AuAl3Si2", "space_group": "P-62m", "property": "plasma frequency and Fermi velocity", "method": {"name": "r²SCAN", "program": "The DFT code and BoltzTraP2 26.3.1", "known_error": "In our tests on 28 metals, its plasma frequencies missed the measured ones by 13% in the median and were mostly too high, most of all in the magnets Fe and FeSn, at 1.7 and 2.6 times the measured."}, "notes": ["BoltzTraP2 interpolated the bands from 96 irreducible k-points. The sums over the Fermi surface are at 300 K, without spin–orbit coupling. The plasma frequency is Drude's, unscreened. All electrons are taken to have one mean free path λ, which isn't calculated. Correlations that make electrons heavier are left out."], "values": {"plasma_frequency_eV": 1.93, "rms_fermi_velocity_1e5_m_per_s": 4.78, "resistivity_times_mean_free_path_1e-16_ohm_m2": 63.9, "lowest_plasma_frequency_eV": 1.93, "highest_plasma_frequency_eV": 1.94, "resistivity_times_mean_free_path_along_best_axis_1e-16_ohm_m2": 59.0, "resistivity_times_mean_free_path_along_worst_axis_1e-16_ohm_m2": 66.7}, "structure": {"cell": {"a": 7.218, "c": 4.578}, "sites": [["Sr", "3f", 0.4268, 0, 0], ["Au", "1a", 0, 0, 0], ["Al", "3g", 0.7645, 0, 0.5], ["Si", "2d", "1/3", "2/3", 0.5]], "relaxed_in": "r²SCAN", "starting_structure": "a calculated one from the Alexandria database"}, "ground_state": {"method": "r²SCAN", "program": "dft", "energy_above_hull_meV_per_atom": 89, "magnetic_order": "none"}, "notes_on_the_results": {"notes": ["The plasma frequency is 1.94 eV in the ab plane and 1.93 along c, with a root mean square of 1.93. On their own k-mesh, these sums have 0.14 states per eV and atom at the Fermi level.", "The resistivity times λ is 66.7 × 10⁻¹⁶ Ω m² in the ab plane and 59.0 along c, with a harmonic mean of 63.9."]}, "run_times": {"this_property": ["r²SCAN single point with band energies, 2 runs (9 atoms, 324 k-points): 20 s (bands at 48 k-points) and 21 s (bands at 96 k-points) on 4 vCPUs (AMD EPYC).", "r²SCAN single point with band energies (9 atoms, 324 k-points, bands at 320 k-points): 8 s on 16 vCPUs (AMD EPYC).", "BoltzTraP2, band interpolation and Boltzmann transport, 2 runs (9 atoms, 5 bands): 3 s (48 irreducible k-points) and 3 s (96 irreducible k-points) on 4 vCPUs (AMD EPYC).", "Together these used 5.3 vCPU-minutes."]}}